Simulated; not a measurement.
{"material": "A free film of antipolar orthorhombic (Pbca) HfO2 with (100) faces, 6 layers of cations thick, at its crystal's own lattice, with 1 × (O replaced by 2 Cl) on each face of the cell", "series": ["A free film of antipolar orthorhombic (Pbca) HfO2 with (100) faces, 6 layers of cations thick, at its crystal's own lattice, with both faces ended alike. What changes is the ending.", "A free film of HfO2 with faces that come from the fluorite cube's {100}, 6 layers of cations thick, at its crystal's own lattice, with 1 × (O replaced by 2 Cl) on each face of the cell. What changes is the phase and its face.", "A free film of a compound in the phase antipolar orthorhombic (Pbca) with (100) faces, 6 layers of cations thick, at its crystal's own lattice, with 1 × (O replaced by 2 Cl) on each face of the cell. What changes is the compound."], "method": "Plane-wave PAW DFT in VASP 6.6.1, with static nuclei and a 600 eV cutoff, on a neutral periodic film of Hf12O22Cl4 with 14 Å of vacuum and a dipole correction. It was cut from the crystal's r²SCAN+rVV10 structure (indexed on a cell of 9.976, 5.215 and 5.042 Å at 90.0°, 90.0° and 90.0°), with a face of 5.042 × 5.215 Å at 90.0°. Energies are on a 2×2 k-mesh that is shifted off Γ. Levels are on a 2×2 one with Γ, which can miss a band's edge, and so are HSE06's energies, as differences from r²SCAN+rVV10's. One-shot HSE06 is HSE06's energy and levels on r²SCAN+rVV10's orbitals, without self-consistency. There is no vibrational energy, substrate or electrode. The learned potential PET-MAD, with an electrostatic term of ours, relaxed 858 arrangements of a face on 3 cuts of the crystal, with the inside held, and then 71 whole films. It also relaxed 1 start made from the forms that like films take at another thickness or strain, in a smaller cell or in a like compound. With steps from PET-MAD, r²SCAN+rVV10 relaxed 7 structures, and this is the lowest that keeps the phase. The others ended +0.01, +0.33, +0.35, +0.45, +0.48 and +0.58 eV from it. No larger cell was searched, and no other phase unless this film or a like one fell into it. Every atom was free, with no symmetry. The other functionals' values are single points on that structure and on its crystal's. By our own marks, a film keeps its phase if at most a twentieth of its middle layers' bonds break, as few are new, and as vectors they lie within 0.35 Å of the crystal's on average. A bond that moves by over 1.2 Å counts as broken.", "known_errors": ["We have no measured energy for this sort of ending.", "The crystals' ionisation energies in HSE06, one-shot or self-consistent, against 9 from photoemission on oxides and GaN: 7% off on average (our mark is 10%), and 3 are too large in size; the changes between them are 71% off (mark 50%), and 24 of 27 go the right way. This missed our marks.", "A search with twice the effort, from another seed, found a lower form, by over 0.02 J/m², in 3 of 34 films with an ending or moved ions that keep their phase. The largest gain was 0.09 J/m², or 8% of their mean surface energy.", "The records give the forms so found, but a film with no such start may have missed as much.", "In PBEsol, Quantum ESPRESSO's energies for each area differ from VASP's by 1.1% on average, in 82 of our bare films.", "On average over the 348 of our bare HfO2 films that had both, one-shot HSE06 differs from self-consistent HSE06 by 0.3% in the energy for each area, +0.05 eV (+0.6%) in the ionisation energy and +0.13 eV (+2.5%) in the gap.", "Another code, our DFT code, with its own PAW files, puts the polar, antipolar and tetragonal crystals' r²SCAN+rVV10 energies over the monoclinic's within 2.1 meV per cation of VASP's, and within 3.5%."], "doubts": ["It was cut through a plane of cations, which left at least one face grooved or stepped, with its outer plane only partly filled. Its layers here are equal groups of cations in order of their heights as cut, and one may span two planes.", "Some of these results are doubtful; see the notes after them."], "thickness_at_the_crystal's_density_nm": 1.5, "r²SCAN+rVV10_phase": "Of the 53 bonds that its middle has as cut, it has broken 1, and it has made 0 new. As vectors they lie 0.16 Å from the crystal's. The coordination there is 6.7. So it keeps its phase.", "energies": {"about": "The film's energy over that of its crystal and the gases, for the area of its two faces, so it's their mean. The cell takes up 4 HCl and gives off 2 H2O, as free molecules at 0 K.", "surface_energy_J_per_m2": {"r²SCAN+rVV10": 1.267, "r²SCAN": 1.094, "PBEsol": 1.024, "LDA": 1.17, "one-shot HSE06": 0.936, "HSE06": 0.926, "spread_as_percent_of_the_main_value": 27}, "the_compound's_usual_phase": "monoclinic (P2₁/c)", "the_film's_energy_over_that_phase's_crystal_and_the_gases_meV_per_cation": {"r²SCAN+rVV10": 370.5, "r²SCAN": 343.2, "PBEsol": 322.3, "LDA": 349.0, "one-shot HSE06": 312.9, "HSE06": 311.2}, "its_own_crystal's_part_of_that_meV_per_cation": {"r²SCAN+rVV10": 24.0, "r²SCAN": 44.1, "PBEsol": 42.3, "LDA": 28.9, "one-shot HSE06": 56.9, "HSE06": 57.8}, "coverage": "3.80 × (O replaced by 2 Cl) per nm²", "energy_of_the_change_from_the_bare_film_eV": {"for": "each (O replaced by 2 Cl)", "r²SCAN+rVV10": -1.812, "r²SCAN": -1.672, "PBEsol": -1.518, "LDA": -1.638, "one-shot HSE06": -1.677, "HSE06": -1.681, "methods_agree_on_the_sign": "yes"}}, "r²SCAN+rVV10_stress": {"about": "The film's stress beyond its crystal's, as the mean of its two faces. It's positive where a face would shrink, and x is along the cell's first axis.", "surface_stress_N_per_m": {"xx": -1.65, "yy": -0.11, "xy": -1.27}}, "levels_eV": {"the_top's_vacuum_over_the_bottom's": {"r²SCAN+rVV10": 0.19, "r²SCAN": 0.19, "PBEsol": 0.17, "LDA": 0.17, "HSE06": 0.2}, "about_the_edges": "Against the vacuum beside each face. The film's own edges are its last filled and first empty levels, wherever in the film they lie. The crystal's edges are those of the bulk, placed by the mean potential at the middle layers' cations, so they leave out surface states and confinement.", "the_film's_own_edges": {"r²SCAN+rVV10": {"top": {"ionisation_energy": 8.8, "electron_affinity": 4.11}, "bottom": {"ionisation_energy": 8.62, "electron_affinity": 3.92}, "gap": 4.7}, "one-shot HSE06": {"top": {"ionisation_energy": 9.53, "electron_affinity": 3.6}, "bottom": {"ionisation_energy": 9.34, "electron_affinity": 3.41}, "gap": 5.93}, "HSE06": {"top": {"ionisation_energy": 9.52, "electron_affinity": 3.72}, "bottom": {"ionisation_energy": 9.32, "electron_affinity": 3.52}, "gap": 5.8}}, "the_crystal's_edges": {"r²SCAN+rVV10": {"top": {"ionisation_energy": 9.01, "electron_affinity": 4.09}, "bottom": {"ionisation_energy": 8.83, "electron_affinity": 3.9}, "gap": 4.92}, "one-shot HSE06": {"top": {"ionisation_energy": 9.77, "electron_affinity": 3.59}, "bottom": {"ionisation_energy": 9.59, "electron_affinity": 3.41}, "gap": 6.18}, "HSE06": {"top": {"ionisation_energy": 9.78, "electron_affinity": 3.7}, "bottom": {"ionisation_energy": 9.58, "electron_affinity": 3.5}, "gap": 6.09}}, "change_in_the_crystal's_ionisation_energy_from_the_bare_film_as_the_faces'_mean": {"r²SCAN+rVV10": 0.94, "one-shot HSE06": 0.94, "HSE06": 0.95, "methods_agree_on_the_sign": "yes"}}, "r²SCAN+rVV10_structure": {"about": "Coordinations are Hoppe's effective ones, with their weighted bond lengths. An anion's charge is Bader's, with its hydrogens'. A face's anions are those down to 1.2 Å under its outer layer of cations.", "space_group_within_0.05_A": "P1", "its_cut_leaves_two_like_faces": false, "the_crystal": {"coordination": 6.9, "bond_A": 2.132, "bader_charge_e": 2.66, "anions": ["8 O on 3 cations at 2.10 Å, -1.32 e", "8 O on 4 cations at 2.17 Å, -1.34 e"]}, "layers_of_cations_from_the_top": {"coordination": [5.7, 6.4, 6.9, 6.6, 6.7, 5.9], "bond_A": [2.162, 2.108, 2.126, 2.125, 2.154, 2.141], "bader_charge_e": [2.57, 2.65, 2.66, 2.66, 2.66, 2.57]}, "each_face's_anions_and_any_foreign_ones_inside": {"top": ["1 Cl on 1 cation at 2.35 Å, -0.64 e", "1 Cl on 2 cations at 2.61 Å, -0.69 e", "3 O on 3 cations at 2.08 Å, -1.27 e"], "bottom": ["1 Cl on 1 cation at 2.34 Å, -0.64 e", "1 Cl on 2 cations at 2.65 Å, -0.68 e", "3 O on 3 cations at 2.08 Å, -1.28 e"]}, "cell_A": [[5.042, 0.0, 0.0], [0.0, 5.215, 0.0], [0.0, 0.0, 33.1]], "fractional_positions": {"Cl": "0.9414 0.9909 0.7891; 0.5152 0.4257 0.7262; 0.9680 0.3438 0.2720; 0.5739 0.8666 0.2109", "Hf": "0.8135 0.0424 0.7213; 0.7527 0.5706 0.6560; 0.2235 0.9795 0.6504; 0.2470 0.4850 0.5731; 0.7494 0.0568 0.5713; 0.2576 0.9818 0.5023; 0.7589 0.5503 0.5022; 0.2639 0.4792 0.4215; 0.7723 0.0393 0.4209; 0.2583 0.9564 0.3511; 0.7053 0.4849 0.3425; 0.6800 0.9537 0.2785", "O": "0.0141 0.7609 0.6938; 0.5355 0.9077 0.6855; 0.9917 0.2568 0.6795; 0.3808 0.6242 0.6272; 0.8862 0.8618 0.6202; 0.8840 0.3795 0.6030; 0.3880 0.1439 0.6011; 0.5053 0.7572 0.5442; 0.0059 0.7804 0.5434; 0.0024 0.2589 0.5308; 0.5003 0.2792 0.5304; 0.1328 0.6438 0.4743; 0.6206 0.8852 0.4718; 0.1210 0.1535 0.4505; 0.6353 0.3899 0.4501; 0.0385 0.7753 0.3967; 0.5287 0.7268 0.3854; 0.4949 0.2214 0.3849; 0.0028 0.2781 0.3735; 0.9309 0.8130 0.3200; 0.4862 0.2035 0.3121; 0.4419 0.7134 0.3087"}}, "notes_on_the_results": {"doubts": ["It lies on another cut of the crystal than the one that breaks the fewest bonds, on which it ended higher or left its phase. Like films may lie on either cut, and a difference between them can be mainly due to that.", "The bare film that its change counts from lies on another cut of the crystal, so that change includes rearranging the film from one cut to the other.", "The bare film that its change counts from is only metastable, 0.37 J/m² over one that has left the phase, in r²SCAN+rVV10."]}, "run_times": ["a crystal's r²SCAN+rVV10 relaxation in VASP, with steps from PET-MAD, 3 runs (12 to 24 atoms): 415 to 482 s each on 16 vCPUs (AMD EPYC).", "a search of the faces with the learned potential PET-MAD, 8 runs (36 to 38 atoms): 96 to 278 s each on 16 vCPUs (AMD EPYC, Intel Xeon).", "a film's r²SCAN+rVV10 relaxation in VASP, with steps from PET-MAD, 14 runs (36 to 38 atoms): 327 to 1,116 s each on 16 vCPUs (AMD EPYC, Intel Xeon).", "relaxations with the learned potential PET-MAD, 11 runs (36 to 38 atoms): 17 to 121 s each on 8 vCPUs (AMD EPYC).", "a film's single points in VASP, in r²SCAN+rVV10, r²SCAN, PBEsol and the LDA, with Bader's charges by critic2, 2 runs (36 to 38 atoms): 445 to 494 s each on 16 vCPUs (AMD EPYC, Intel Xeon).", "a film's one-shot HSE06 single point in VASP, after one in r²SCAN+rVV10, 2 runs (36 to 38 atoms): 306 s each on 16 vCPUs (AMD EPYC).", "a film's HSE06 single point in VASP, after one in r²SCAN+rVV10, 2 runs (36 to 38 atoms): 1,150 to 3,154 s each on 32 vCPUs (AMD EPYC, Intel Xeon).", "a crystal's single points in VASP, in r²SCAN+rVV10, r²SCAN, PBEsol and the LDA, with Bader's charges by critic2 (24 atoms): 301 s on 8 vCPUs (AMD EPYC).", "a crystal's one-shot HSE06 single point in VASP, after one in r²SCAN+rVV10, 2 runs (24 atoms): 127 to 238 s each on 16 vCPUs (AMD EPYC, Intel Xeon).", "a crystal's HSE06 single point in VASP, after one in r²SCAN+rVV10, 3 runs (12 to 24 atoms): 583 to 3,796 s each on 32 vCPUs (AMD EPYC).", "a crystal's single points in VASP, in r²SCAN+rVV10, r²SCAN, PBEsol and the LDA, with Bader's charges by critic2, 2 runs (12 to 24 atoms): 176 to 325 s each on 16 vCPUs (AMD EPYC).", "a crystal's one-shot HSE06 single point in VASP, after one in r²SCAN+rVV10 (12 atoms): 135 s on 8 vCPUs (AMD EPYC).", "a crystal's r²SCAN+rVV10 relaxation in VASP, with steps from PET-MAD, 6 runs (12 atoms): 264 to 519 s each on 8 vCPUs (AMD EPYC).", "a molecule's r²SCAN+rVV10 relaxation in VASP, and its single points in the other functionals, 2 runs (2 to 3 atoms): 239 to 457 s each on 16 vCPUs (AMD EPYC)."]}